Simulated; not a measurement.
{"material": "ErAu on AlN(10-10)", "family": "contacts to nitride semiconductors", "design": {"semiconductor": "AlN", "face": "(10-10)", "contact": "ErAu"}, "name": "ErAu on AlN(10-10)", "semiconductor": "AlN", "semiconductor_face": "(10-10)", "contact": "ErAu", "contact_structure": "relaxed from COD 1510124", "contact_space_group": "Pm-3m", "spin": "none, so any magnetic order is left out", "terminating_element": null, "segregated_element": null, "method": "Periodic cells of alternating semiconductor and contact, each with two interfaces and its own orientation of the contact, which takes the strain. The learned potential PET-MAD chose each cell's endings and arrangement. Our DFT code then relaxed all but the semiconductor's middle in r²SCAN (PAW, 480 eV). A barrier joins r²SCAN's Fermi level to the bulk's HSE06 band edges through the electrostatic potential in that middle, with spin–orbit coupling in the valence edge. It and the interface energy are means of the cell's two interfaces. The interface energy is against the bulk semiconductor and the strained contact, whose strain energy is the learned potential's, at the chemical potentials given, which are in the middle of any range that is left free, and against the pure element for any added atoms. That with no reservoir has each cell at the potentials that favour it least, of those that the two crystals allow. A relaxation has settled once its forces are under 0.12 eV/Å and the next step promises under 0.03 eV, or once they are under 0.35 eV/Å and two steps have gained under 0.03 eV.", "check_against_measurements": {"summary": "This method failed its comparison with measurements on such contacts. Against published electron barriers of 13 contacts on GaN and AlN, it was 1.16 eV off (root mean square), though studies of n-type and p-type layers differ by more than that among themselves. Within one study, the difference between two contacts was 1.00 eV off, which is worse than the 0.42 eV of predicting none. AlGaN₂, BN, most compounds and interface energies are unchecked. That comparison came before the search was made to favour stoichiometric faces, and a rerun of most of its cases was still worse than predicting none. The calculated gaps of GaN and AlN are 3.15 and 5.61 eV, against a measured 3.43 (Liu et al., MRS Proceedings) and 6.02 (Physical Review B 82, 075208, 2010). So these values are this method's, and aren't known to be a real contact's.", "properties": {}}, "known_limit": "Where our DFT code holds a lanthanide's 4f shell in the core, it uses pslibrary's PAW files with an added f projector. That projector was set by agreement with VASP, so a repeat in VASP isn't wholly independent.", "notes": ["with one cell, the barrier is that of the arrangement found, and another search could give a different one", "the 4f electrons of Er are held in the core, as for a trivalent atom", "every interface is clean and at 0 K; the search lets the outer 3 to 4 Å of each crystal mix, which for a reactive metal can take up most or all of the contact, as that may be only 11 Å thick", "the search is short and can miss the lowest arrangement, and the barriers have no image lowering or band bending", "the k-mesh is shifted to leave out the zone's centre, so states at a band's very edge aren't sampled; a negative barrier means that the Fermi level lies in the band, and its size is rough", "VASP supplied the band edges' small steps from the k-mesh to the true extrema, and the spin–orbit shift", "the learned potential was given Y in place of Er", "in choosing the cells, any more or less N than a stoichiometric face has was priced at whichever end of the semiconductor's range of chemical potentials favours it least"], "electron_barrier_eV": 2.41, "hole_barrier_eV": 3.2, "hse06_band_gap_eV": 5.61, "interface_energy_J_per_m2": 1.61, "interface_energy_with_no_reservoir_J_per_m2": 1.95, "values_are": "means over the cells", "cells_without_a_result": 0, "barrier_standard_error_eV": 0.27, "barrier_standard_error_is": "from the 0.27 eV by which such a contact's cells usually scatter", "chemical_potentials_against_the_elements_eV": {"Al": -1.63, "N": -1.63, "Er": -0.97, "Au": -0.97}, "cells": [{"contact_face": "(100)", "contact_strains_percent": [-0.5, -6.8], "area_angstrom2": 46.3, "formula": "Al54Au14Er12N54", "electron_barrier_eV": 2.41, "hole_barrier_eV": 3.2, "interface_energy_J_per_m2": 1.61, "k_mesh": [6, 4, 1], "largest_force_eV_per_angstrom": 0.095, "relaxation_settled": true, "thickest_mixed_layer_angstrom": 0.0, "contact_atoms": 26, "contact_atoms_over_3.6_angstrom_from_the_semiconductors": 18, "structure_from_the_learned_potential": {"lattice_angstrom": [[0.0, 4.974, 0.0], [-9.318, 0.0, 0.0], [-3.88, 0.009, 37.595]], "species": ["Au", "Au", "Au", "Au", "Au", "Er", "Er", "N", "Al", "N", "Al", "Al", "N", "Al", "N", "N", "N", "Al", "Al", "N", "Al", "Al", "Al", "N", "N", "N", "N", "N", "Al", "Al", "Al", "Al", "N", "Al", "N", "Al", "N", "Al", "N", "Al", "N", "Al", "N", "Al", "N", "Al", "N", "Al", "N", "Al", "N", "Al", "N", "Al", "N", "Al", "N", "Al", "N", "Al", "N", "Al", "N", "Al", "N", "Al", "N", "Al", "N", "Al", "N", "Al", "N", "Al", "N", "Al", "N", "Al", "N", "Al", "N", "Al", "N", "Al", "N", "Al", "N", "Al", "N", "Al", "N", "Al", "Al", "Al", "N", "N", "N", "N", "N", "Al", "Al", "Al", "N", "Al", "Al", "N", "N", "N", "Al", "N", "Al", "Al", "N", "Al", "N", "Er", "Er", "Au", "Au", "Au", "Au", "Au", "Er", "Er", "Er", "Er", "Au", "Au", "Au", "Au", "Er", "Er", "Er", "Er"], "cartesian_positions_angstrom": [[-6.93, 0.118, -15.076], [-2.396, 0.139, -15.081], [-4.661, 2.832, -15.094], [-0.003, 0.354, -13.75], [-4.659, 0.486, -13.395], [-1.954, 2.677, -13.178], [-7.358, 2.666, -13.178], [-9.32, 3.04, -11.3], [-0.003, 4.95, -11.259], [-3.039, 3.076, -11.226], [-3.168, 4.959, -11.212], [-6.154, 4.958, -11.21], [-6.281, 3.075, -11.227], [-4.66, 2.498, -10.388], [-7.756, 0.595, -10.368], [-1.566, 0.594, -10.367], [-4.66, 0.605, -10.271], [-1.518, 2.494, -10.259], [-7.802, 2.495, -10.26], [-4.66, 3.078, -8.564], [-1.558, 4.98, -8.514], [-7.762, 4.98, -8.515], [-4.66, 4.971, -8.484], [-1.543, 3.085, -8.507], [-7.777, 3.085, -8.508], [-9.319, 0.599, -7.642], [-3.101, 0.598, -7.626], [-6.219, 0.598, -7.627], [-3.118, 2.496, -7.623], [-6.202, 2.496, -7.624], [-0.001, 2.495, -7.592], [-6.213, 0.012, -5.817], [-6.21, 3.087, -5.842], [-3.104, 0.012, -5.817], [-3.108, 3.087, -5.841], [0.0, 0.014, -5.82], [-0.0, 3.091, -5.827], [-7.765, 2.501, -4.931], [-7.765, 0.602, -4.931], [-4.659, 2.501, -4.931], [-4.659, 0.602, -4.931], [-1.553, 2.501, -4.931], [-1.553, 0.602, -4.931], [-4.659, 0.014, -3.138], [-4.659, 3.089, -3.138], [-1.553, 0.014, -3.138], [-1.553, 3.089, -3.138], [-7.765, 0.014, -3.138], [-7.765, 3.089, -3.138], [-6.212, 2.501, -2.242], [-6.212, 0.602, -2.242], [-3.106, 2.501, -2.242], [-3.106, 0.602, -2.242], [0.0, 2.501, -2.242], [0.0, 0.602, -2.242], [-3.106, 0.014, -0.448], [-3.106, 3.089, -0.448], [0.0, 0.014, -0.448], [0.0, 3.089, -0.448], [-6.212, 0.014, -0.448], [-6.212, 3.089, -0.448], [-4.659, 2.501, 0.448], [-4.659, 0.602, 0.448], [-1.553, 2.501, 0.448], [-1.553, 0.602, 0.448], [-7.765, 2.501, 0.448], [-7.765, 0.602, 0.448], [-1.553, 0.014, 2.242], [-1.553, 3.089, 2.242], [-7.765, 0.014, 2.242], [-7.765, 3.089, 2.242], [-4.659, 0.014, 2.242], [-4.659, 3.089, 2.242], [-3.106, 2.501, 3.138], [-3.106, 0.602, 3.138], [0.0, 2.501, 3.138], [0.0, 0.602, 3.138], [-6.212, 2.501, 3.138], [-6.212, 0.602, 3.138], [0.0, 0.014, 4.931], [0.0, 3.089, 4.931], [-6.212, 0.014, 4.931], [-6.212, 3.089, 4.931], [-3.106, 0.014, 4.931], [-3.106, 3.089, 4.931], [-1.553, 2.502, 5.82], [-1.553, 0.605, 5.826], [-7.766, 2.5, 5.817], [-7.763, 0.601, 5.84], [-4.657, 2.5, 5.817], [-4.661, 0.601, 5.842], [-1.552, 4.984, 7.592], [-7.752, 4.984, 7.622], [-4.669, 4.984, 7.624], [-7.769, 3.086, 7.626], [-4.652, 3.086, 7.627], [-1.552, 3.088, 7.642], [-3.094, 0.6, 8.509], [-0.01, 0.6, 8.505], [-6.21, 2.487, 8.486], [-3.108, 2.496, 8.515], [-9.312, 2.495, 8.513], [-6.212, 0.593, 8.564], [-3.066, 4.983, 10.262], [-0.031, 4.981, 10.256], [-6.21, 3.094, 10.273], [-9.304, 3.082, 10.365], [-3.115, 3.083, 10.367], [-6.211, 4.987, 10.388], [-4.591, 0.59, 11.225], [-4.717, 2.474, 11.213], [-7.704, 2.474, 11.213], [-7.832, 0.59, 11.23], [-1.551, 2.467, 11.256], [-1.546, 0.555, 11.298], [-3.54, 0.175, 13.183], [-8.944, 0.2, 13.169], [-6.198, 2.979, 13.397], [-1.559, 2.848, 13.748], [-8.474, 2.631, 15.066], [-6.215, 0.353, 15.098], [-3.94, 2.604, 15.088], [-8.569, 0.236, 16.906], [-6.212, 2.766, 16.866], [-3.858, 0.22, 16.931], [-1.549, 2.702, 16.84], [-8.542, 2.76, 18.865], [-6.216, 0.27, 18.722], [-3.885, 2.705, 18.911], [-1.548, 0.217, 18.681], [-8.545, 0.28, 20.719], [-6.187, 2.722, 20.677], [-3.878, 0.216, 20.756], [-1.576, 2.709, 20.667]]}, "structure_relaxed_in_r2scan": {"lattice_angstrom": [[0.0, 4.974, 0.0], [-9.318, 0.0, 0.0], [-3.901, 0.021, 37.236]], "species": ["Au", "Au", "Au", "Au", "Au", "Er", "Er", "N", "Al", "N", "Al", "Al", "N", "Al", "N", "N", "N", "Al", "Al", "N", "Al", "Al", "Al", "N", "N", "N", "N", "N", "Al", "Al", "Al", "Al", "N", "Al", "N", "Al", "N", "Al", "N", "Al", "N", "Al", "N", "Al", "N", "Al", "N", "Al", "N", "Al", "N", "Al", "N", "Al", "N", "Al", "N", "Al", "N", "Al", "N", "Al", "N", "Al", "N", "Al", "N", "Al", "N", "Al", "N", "Al", "N", "Al", "N", "Al", "N", "Al", "N", "Al", "N", "Al", "N", "Al", "N", "Al", "N", "Al", "N", "Al", "N", "Al", "Al", "Al", "N", "N", "N", "N", "N", "Al", "Al", "Al", "N", "Al", "Al", "N", "N", "N", "Al", "N", "Al", "Al", "N", "Al", "N", "Er", "Er", "Au", "Au", "Au", "Au", "Au", "Er", "Er", "Er", "Er", "Au", "Au", "Au", "Au", "Er", "Er", "Er", "Er"], "cartesian_positions_angstrom": [[-6.928, 0.05, -14.996], [-2.382, 0.064, -15.003], [-4.647, 2.84, -15.045], [-0.001, 0.545, -13.69], [-4.656, 0.543, -13.354], [-2.054, 2.631, -13.171], [-7.286, 2.634, -13.158], [-9.314, 3.075, -11.273], [0.001, 4.961, -11.248], [-3.041, 3.094, -11.216], [-3.16, 4.972, -11.218], [-6.16, 4.971, -11.223], [-6.277, 3.092, -11.215], [-4.659, 2.507, -10.4], [-7.754, 0.609, -10.351], [-1.564, 0.61, -10.353], [-4.66, 0.612, -10.267], [-1.511, 2.509, -10.276], [-7.804, 2.508, -10.271], [-4.659, 3.083, -8.554], [-1.557, 4.989, -8.531], [-7.76, 4.989, -8.529], [-4.659, 4.977, -8.498], [-1.543, 3.093, -8.501], [-7.774, 3.094, -8.498], [-9.318, 0.605, -7.636], [-3.101, 0.601, -7.622], [-6.217, 0.601, -7.621], [-3.116, 2.501, -7.633], [-6.201, 2.501, -7.632], [-0.0, 2.502, -7.602], [-6.214, 0.014, -5.826], [-6.21, 3.088, -5.834], [-3.104, 0.014, -5.827], [-3.108, 3.088, -5.835], [-0.0, 0.016, -5.831], [-0.0, 3.091, -5.821], [-7.765, 2.501, -4.931], [-7.765, 0.602, -4.931], [-4.659, 2.501, -4.931], [-4.659, 0.602, -4.931], [-1.553, 2.501, -4.931], [-1.553, 0.602, -4.931], [-4.659, 0.014, -3.138], [-4.659, 3.089, -3.138], [-1.553, 0.014, -3.138], [-1.553, 3.089, -3.138], [-7.765, 0.014, -3.138], [-7.765, 3.089, -3.138], [-6.212, 2.501, -2.242], [-6.212, 0.602, -2.242], [-3.106, 2.501, -2.242], [-3.106, 0.602, -2.242], [0.0, 2.501, -2.242], [0.0, 0.602, -2.242], [-3.106, 0.014, -0.448], [-3.106, 3.089, -0.448], [0.0, 0.014, -0.448], [0.0, 3.089, -0.448], [-6.212, 0.014, -0.448], [-6.212, 3.089, -0.448], [-4.659, 2.501, 0.448], [-4.659, 0.602, 0.448], [-1.553, 2.501, 0.448], [-1.553, 0.602, 0.448], [-7.765, 2.501, 0.448], [-7.765, 0.602, 0.448], [-1.553, 0.014, 2.242], [-1.553, 3.089, 2.242], [-7.765, 0.014, 2.242], [-7.765, 3.089, 2.242], [-4.659, 0.014, 2.242], [-4.659, 3.089, 2.242], [-3.106, 2.501, 3.138], [-3.106, 0.602, 3.138], [0.0, 2.501, 3.138], [0.0, 0.602, 3.138], [-6.212, 2.501, 3.138], [-6.212, 0.602, 3.138], [0.0, 0.014, 4.931], [0.0, 3.089, 4.931], [-6.212, 0.014, 4.931], [-6.212, 3.089, 4.931], [-3.106, 0.014, 4.931], [-3.106, 3.089, 4.931], [-1.553, 2.504, 5.832], [-1.553, 0.606, 5.822], [-7.766, 2.501, 5.828], [-7.763, 0.602, 5.834], [-4.657, 2.501, 5.829], [-4.66, 0.602, 5.837], [-1.553, 4.992, 7.605], [-7.752, 4.991, 7.632], [-4.667, 4.991, 7.637], [-7.767, 3.091, 7.622], [-4.652, 3.091, 7.624], [-1.552, 3.095, 7.638], [-3.094, 0.61, 8.508], [-0.007, 0.611, 8.499], [-6.21, 2.494, 8.501], [-3.109, 2.506, 8.535], [-9.311, 2.507, 8.531], [-6.211, 0.6, 8.557], [-3.059, 5.001, 10.286], [-0.034, 5.0, 10.271], [-6.21, 3.104, 10.271], [-9.303, 3.102, 10.353], [-3.114, 3.101, 10.357], [-6.213, 4.999, 10.404], [-4.594, 0.611, 11.221], [-4.709, 2.49, 11.226], [-7.709, 2.491, 11.224], [-7.83, 0.612, 11.223], [-1.549, 2.48, 11.252], [-1.54, 0.594, 11.277], [-3.657, 0.137, 13.188], [-8.878, 0.173, 13.159], [-6.208, 3.036, 13.362], [-1.58, 3.038, 13.696], [-8.499, 2.575, 14.995], [-6.242, 0.362, 15.057], [-3.949, 2.54, 15.031], [-8.58, 0.226, 16.814], [-6.231, 2.754, 16.756], [-3.888, 0.206, 16.824], [-1.571, 2.68, 16.756], [-8.561, 2.742, 18.681], [-6.232, 0.24, 18.576], [-3.894, 2.682, 18.766], [-1.571, 0.191, 18.483], [-8.566, 0.276, 20.494], [-6.206, 2.711, 20.43], [-3.891, 0.197, 20.496], [-1.586, 2.7, 20.438]]}}], "notes_on_the_results": {"notes": ["the search could add or remove atoms at the chemical potentials given, as if from a reservoir, and the interface energy includes what that gained; had the two crystals been their only source, with pure elements left over, the same cells would give 1.95 J/m², or less if those elements reacted in turn"]}, "run_times": ["structure search with the learned potential PET-MAD (134 atoms): 720 s on 16 vCPUs (AMD EPYC).", "r²SCAN relaxation in our DFT code (134 atoms): 265 s on 16 vCPUs (AMD EPYC).", "r²SCAN single point in our DFT code (134 atoms): 340 s on 16 vCPUs (AMD EPYC)."]}